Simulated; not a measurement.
{"formula": "BaRuO3", "space_group": "R-3m", "property": "a first look at the phonon spectrum and its stability", "method": {"name": "harmonic phonons in a learned potential, starting from the crystal as relaxed in r²SCAN", "program": "the learned potential PET-OMat", "settings": {"potential": "PET-OMat"}, "run_in": "PET-OMat", "by_quantity": ["highest phonon at Γ without LO–TO splitting: PET-OMat, harmonic, on a structure that the potential relaxed and DFT didn't"], "in_general": "The potential, and not DFT, relaxes the crystal. Force constants come from moving each atom in a supercell. A potential has no electric fields or spins, so the LO–TO splitting is missing. In PET-MAD, 14 of 217 non-magnetic crystals known at room temperature have imaginary modes, and nine in ten of the stable ones' entropies lie within 8% of measured ones (CRC Handbook; Robie and Hemingway, 1995). The potential gives the forces, and no DFT is run. Our own scripts relax the crystal, and find the force constants and frequencies at the calculated wavevectors. phonopy interpolates, and the scripts sum over its modes.", "caveats": ["The ground state's runs didn't search the filling of the open d or f shell, so a state of lower energy, perhaps with a gap, may have been missed."]}, "notes": ["Dispersion: every mode's frequency in cm⁻¹ along three lines from Γ, in the reciprocal axes of the conventional cell, up to the wave that doubles the primitive cell. A point with * is interpolated."], "caution": "Some of these results are doubtful; see the notes after them.", "values": {"has_no_imaginary_phonon_by_a_learned_potential": false, "lowest_optical_phonon_at_Γ_(negative_if_imaginary)_by_a_learned_potential_in_cm⁻¹": -19, "highest_phonon_at_Γ_without_the_LO_shift_by_a_learned_potential_in_cm⁻¹": 587, "lowest_phonon_among_the_waves_that_double_the_cell_(negative_if_imaginary)_by_a_learned_potential_in_cm⁻¹": -34, "most_imaginary_phonon_(negative_or_0_if_there_is_none)_by_a_learned_potential_in_cm⁻¹": -34, "top_of_the_phonon_spectrum_by_a_learned_potential_in_cm⁻¹": 596, "mean_phonon_frequency_by_a_learned_potential_in_cm⁻¹": null, "ratio_of_the_lowest_phonon_gap's_upper_edge_to_its_lower_(1_if_there_is_no_gap)_by_a_learned_potential": null, "zero-point_energy_by_a_learned_potential_in_meV_per_atom": null, "vibrational_entropy_at_298_K_by_a_learned_potential_in_J/(K·mol_of_atoms)": null, "harmonic_heat_capacity_at_298_K_by_a_learned_potential_in_J/(K·mol_of_atoms)": null}, "structure": {"cell": {"a": 5.771, "c": 21.549}, "sites": [["Ba", "3a", 0, 0, 0], ["Ba", "6c", 0, 0, 0.218], ["Ru", "3b", 0, 0, 0.5], ["Ru", "6c", 0, 0, 0.3832], ["O", "9e", 0.5, 0, 0], ["O", "18h", 0.1563, 0.8437, 0.5584]], "relaxed_in": "r²SCAN", "starting_structure": "a calculated one from the Materials Project"}, "notes_on_the_results": {"notes": ["Harmonic phonons in the learned potential PET-OMat, which learned PBE, from moving each atom in a supercell at least 11 Å across. The potential itself relaxed the crystal, to 14.20 Å³ per atom, and every value here is for that structure, which DFT didn't relax. PET-OMat takes no spins as input, and learned mostly from parallel ones.", "Stability: there are imaginary modes at 2 of the 4 wavevectors that were calculated. The lowest mode is 34i cm⁻¹ at q = (0, 0, 3/2). It has 47% of its kinetic energy on O, 33% on Ru and 20% on Ba, and moves the atoms mostly perpendicular to c. O moves furthest. So in this potential the crystal would distort at 0 K. A potential can invent such a mode, and only DFT can settle it. Here q is in the reciprocal axes of the conventional cell.", "At Γ the optical modes are at 19i (×2), 60, 69, 75, 88 (×2), 98 (×2), 107 (×2), 135, 158, 177, 182 (×2), 207 (×2), 253, 263 (×2), 277, 281, 289 (×2), 317 (×2), 393 (×2), 394 (×2), 419, 435, 505 (×2), 516 (×2), 544, 576, 580 (×2) and 587 cm⁻¹. The whole spectrum's top is 596 cm⁻¹.", "On the zone's boundary, where a wave doubles the cell, the lowest mode at each point is 34i cm⁻¹ at q = (0, 0, 3/2), 52 cm⁻¹ at q = (1/2, 0, 1/2) and 54 cm⁻¹ at q = (0, 1/2, 1).", "The following don't count as values, since they need every mode to be real. With every imaginary mode, which is 0.2% of all, taken as a real one of the same size, the sums over the zone give a mean frequency of 274 cm⁻¹, a zero-point energy of 50.9 meV per atom, and at 298 K an entropy of 26.8 and a heat capacity of 20.9 J/(K·mol of atoms). The lowest gap in the spectrum runs from 332 to 382 cm⁻¹.", "Along (ζ, 0, 0), ζ = 0: 19i (×2), 0 (×3), 60, 69, 75, 88 (×2), 98 (×2), 107 (×2), 135, 158, 177, 182 (×2), 207 (×2), 253, 263 (×2), 277, 281, 289 (×2), 317 (×2), 393 (×2), 394 (×2), 419, 435, 505 (×2), 516 (×2), 544, 576, 580 (×2), 587; ζ = 3/4*: 42, 48, 54, 57, 66, 73, 79, 80, 88, 93, 99, 110 (×2), 123, 128, 149, 162, 168, 210, 216, 217, 229, 253, 277, 278, 281, 296, 307, 315, 322, 386, 389, 398, 402, 422, 428, 497, 506, 522, 523, 548, 564, 577, 581, 589; ζ = 1*: 30i (×2), 46 (×2), 54, 66, 72, 86 (×2), 90, 102, 104 (×2), 111 (×2), 154 (×2), 163, 215, 222, 223 (×2), 263 (×2), 266, 293, 298 (×2), 312 (×2), 386 (×2), 399 (×2), 422, 434, 497 (×2), 524 (×2), 543, 576, 579 (×2), 586; ζ = 3/2: 54, 57, 59, 67, 78, 79, 79, 81, 83, 88, 101, 126, 130, 142, 147, 162, 165, 169, 182, 189, 233, 246, 252, 264, 288, 289, 294, 295, 329, 332, 382, 396, 401, 402, 421, 421, 494, 520, 524, 527, 544, 566, 567, 582, 583.", "Along (ζ, ζ, 0), ζ = 0: as above; ζ = 1/3*: 54, 56, 56, 67, 73, 80, 81, 82, 92, 97, 113, 121, 123, 133, 153, 163, 167, 180, 188, 200, 230, 233, 251, 268, 278, 296, 303, 303, 324, 326, 387, 389, 397, 413, 419, 422, 506, 508, 520, 523, 554, 564, 565, 580, 589; ζ = 1/2: 54, 57, 59, 67, 78, 79, 79, 81, 83, 88, 101, 126, 130, 142, 147, 162, 165, 169, 182, 189, 233, 246, 252, 264, 288, 289, 294, 295, 329, 332, 382, 396, 401, 402, 421, 421, 494, 520, 524, 527, 544, 566, 567, 582, 583.", "Along (0, 0, ζ), ζ = 0: as above; ζ = 3/4*: 26i (×2), 36 (×2), 47, 65, 73, 86, 87 (×2), 102 (×2), 102, 108 (×2), 163, 163 (×2), 209, 219 (×2), 226, 263 (×2), 272, 290, 295 (×2), 314 (×2), 388 (×2), 398 (×2), 421, 434, 499 (×2), 522 (×2), 544, 576, 580 (×2), 586; ζ = 3/2: 34i (×2), 54 (×2), 62, 62, 72, 78, 85 (×2), 105 (×2), 118 (×2), 130, 142 (×2), 150, 206, 226 (×2), 242, 252, 263 (×2), 296, 304 (×2), 307 (×2), 385 (×2), 400 (×2), 424, 432, 496 (×2), 526 (×2), 543, 576, 579 (×2), 585."], "on_the_method": {"caveats": ["Stability: there are imaginary modes at 2 of the 4 wavevectors that were calculated.", "The following don't count as values, since they need every mode to be real. With every imaginary mode, which is 0.2% of all, taken as a real one of the same size, the sums over the zone give a mean frequency of 274 cm⁻¹, a zero-point energy of 50.9 meV per atom, and at 298 K an entropy of 26.8 and a heat capacity of 20.9 J/(K·mol of atoms)."]}}, "run_times": {"this_calculation": ["The learned potential PET-OMat, relaxation, and finite-displacement phonons in a supercell (120 atoms, 90 displacements): 33 s on 4 vCPUs (Intel Xeon).", "phonopy, phonon spectrum and thermal properties from given force constants (15 atoms): 3 s on 4 vCPUs (Intel Xeon).", "phonopy, phonon dispersion from given force constants (15 atoms): 2 s on 4 vCPUs (Intel Xeon).", "Together these used 2.5 vCPU-minutes."]}}